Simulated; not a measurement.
{"formula": "Ba2MgZn", "space_group": "P4/mmm", "property": "electric field gradients and quadrupole couplings", "method": {"name": "r²SCAN", "program": "dft", "known_error": "In our tests on 74 crystals, 83 quadrupole couplings of various elements lay typically 10% from the measured ones, and within 25% four times in five, though small ones can be far off."}, "notes": ["The gradients are for atoms at rest. Vzz is the tensor's principal value of largest size. A coupling is the size of eQVzz/h, for the isotope's tabulated quadrupole moment Q (Stone, IAEA, INDC(NDS)-0833, 2021)."], "caution": "Some of these results are doubtful; see the notes after them.", "structure": {"cell": {"a": 5.979, "c": 4.238}, "sites": [["Ba", "2e", 0, 0.5, 0.5], ["Mg", "1a", 0, 0, 0], ["Zn", "1c", 0.5, 0.5, 0]], "relaxed_in": "r²SCAN", "starting_structure": "a calculated one from the Alexandria database"}, "values": {"sites": {"Ba": {"Vzz_1e21_V_per_m2": -0.34, "asymmetry": 0.89, "isotope": "137Ba", "quadrupole_coupling_size_MHz": 1.91, "highest_NQR_line_MHz": 1.07}, "Mg": {"Vzz_1e21_V_per_m2": -0.24, "asymmetry": 0.0, "isotope": "25Mg", "quadrupole_coupling_size_MHz": 1.14, "highest_NQR_line_MHz": 0.341}, "Zn": {"Vzz_1e21_V_per_m2": 0.78, "asymmetry": 0.0, "Vzz_axis": "along c", "isotope": "67Zn", "quadrupole_coupling_size_MHz": 2.3, "highest_NQR_line_MHz": 0.691}}}, "ground_state": {"method": "r²SCAN", "program": "dft", "energy_above_hull_meV_per_atom": 66, "magnetic_order": "none"}, "notes_on_the_results": {"notes": ["At Ba and Mg, a coarser mesh of k-points may change the gradient by up to a quarter, or by 0.04 × 10²¹ V/m² where it is small.", "Where the asymmetry is near 1, Vzz's sign and axis say little.", "The remaining notes are on the crystal's structure and ground state.", "Another structure of this formula, one from Alexandria in space group P4/mmm too but with its atoms arranged differently, lies 30 meV per atom below the crystal."]}, "run_times": {"this_property": ["r²SCAN single point with electric field gradients (4 atoms, 6,656 k-points): 19 s on 16 vCPUs (Intel Xeon).", "r²SCAN single point with electric field gradients (4 atoms, 2,548 k-points): 26 s on 4 vCPUs (Intel Xeon).", "Together these used 6.8 vCPU-minutes."]}}